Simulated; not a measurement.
{"formula": "Y3Ir2Au", "space_group": "P4/mmm", "property": "relaxed structure and formation energy", "method": {"name": "r²SCAN", "program": "our DFT code", "known_error": "On alloys and other crystals with few anions or none in our tests, it missed measured formation enthalpies by 0.05 eV per atom and volumes by 1.5% on average. Its competing phases and elements may have used any of our builds. Put on one zero, their energies agreed within 0.13 meV per atom in nine of ten, but about one magnetic run in fifty ended in another state."}, "notes": ["A learned potential took the relaxation's first steps, and DFT finished it. No distortion of lower symmetry was looked for, except any that an order of spins or orbitals brings, so the crystal may be unstable against one.", "The values with spin–orbit coupling rest on a further run, with no atom moved and the spins started along c. All the others leave it out. In our tests on six compounds, our DFT code and VASP differed by 0.01 eV per atom on average in the coupling's effect on the formation energy.", "The hull is built from a list of measured and predicted phases of these elements, in the same method. Most of those were relaxed by a learned potential and then loosely by DFT, which in a few left the potential's cell as it was.", "In our tests the cohesive energies of 22 transition metals missed by 0.4 eV per atom on average, and a compound carries its elements' errors in proportion.", "The states at the Fermi level are averaged over about 0.1 eV.", "A label such as Y1 counts that element's sites, in the structure's order.", "The formation energy is relative to hcp Y (ferromagnetic in r²SCAN, unlike the real metal; the moments lower that metal by about 40 meV per Y atom), fcc Ir and fcc Au.", "Our list of phases has no other structure of this formula, so none was compared."], "caution": "Some of these results are doubtful; see the notes after them.", "values": {"formation_energy_eV_per_atom": -0.895, "energy_above_hull_meV_per_atom": 4, "cohesive_energy_eV_per_atom": 5.9, "band_gap_eV": 0.0, "states_at_fermi_level_per_eV_per_atom": 0.42, "unenhanced_sommerfeld_coefficient_mJ_per_K2_per_mol_of_atoms": 0.98, "density_g_per_cm3": 11.19, "volume_Å3_per_atom": 20.98, "magnetic_order": "antiferromagnetic", "kind_of_order_is_decided_in_this_method": false, "net_moment_μB_per_formula_unit": 0.0, "formation_energy_with_spin_orbit_eV_per_atom": -0.883, "band_gap_with_spin_orbit_eV": 0.0, "states_at_fermi_level_with_spin_orbit_per_eV_per_atom": 0.44, "dimensions_of_bonding": 3, "is_polar": false, "nearest_neighbours_Å": {"Y–Ir": 2.95, "Y–Au": 3.11}, "neighbours": {"Y1": "8 Ir at 2.98 Å and 6 Y (4 at 3.42 and 2 at 3.44 Å)", "Y2": "4 Ir at 2.95 Å, 4 Au at 3.11 Å and 5 Y (4 at 3.42 and 1 at 3.44 Å)", "Ir": "8 Y (4 at 2.95 and 4 at 2.98 Å) and 5 Ir (4 at 3.42 and 1 at 3.50 Å)", "Au": "8 Y at 3.11 Å and 4 Au at 3.42 Å"}, "shortest_distances_of_other_pairs_Å": {"Ir–Au": 3.64}, "lowest_mixture_of_other_formulas": [{"formula": "Y4Ir3Au", "space_group": "P4/mmm", "share_of_atoms": 0.889, "formation_energy_eV_per_atom": -0.891, "structure_is_by_analogy": true}, {"formula": "YAu", "space_group": "Cmcm", "share_of_atoms": 0.111, "formation_energy_eV_per_atom": -0.957, "structure_is_from": "the Materials Project"}], "energy_above_that_mixture_meV_per_atom": 4}, "structure": {"cell": {"a": 3.418, "c": 10.776}, "sites": [["Y", "1a", 0, 0, 0], ["Y", "2g", 0, 0, 0.3188], ["Ir", "2h", 0.5, 0.5, 0.1625], ["Au", "1d", 0.5, 0.5, 0.5]], "relaxed_in": "r²SCAN", "before_relaxation": {"source": "a calculated one from the Alexandria database", "space_group": "P4/mmm", "cell": {"a": 3.451, "c": 10.801}, "sites": [["Y", "1a", 0, 0, 0], ["Y", "2g", 0, 0, 0.316], ["Ir", "2h", 0.5, 0.5, 0.1627], ["Au", "1d", 0.5, 0.5, 0.5]]}}, "notes_on_the_results": {"notes": ["The relaxed crystal is itself among the listed phases, one from Alexandria.", "The magnetic order is undecided, since the lowest states are too close to rank with confidence. DFT often gives a metal weak moments that the real one lacks, so this one's may not be real."]}, "run_times": {"relaxation_and_ground_state": ["The learned potential PET-MAD, first guess at the structure, which DFT may not use (6 atoms): 14 s on 4 vCPUs (Intel Xeon).", "Our DFT code, r²SCAN single point, 17 runs: from 7 s (6 atoms, 256 k-points, light settings) to 47 s (12 atoms, 128 k-points, spin-polarised, light settings) on 4 vCPUs, summing to 7.1 min.", "Our DFT code, r²SCAN relaxation, 2 runs (6 atoms, spin-polarised): 15 s (288 k-points, 5 steps) and 21 s (726 k-points, 4 steps) on 16 vCPUs (AMD EPYC).", "Our DFT code, r²SCAN single point with band energies (6 atoms, 726 k-points, bands at 164 k-points, spin-polarised): 21 s on 16 vCPUs (AMD EPYC).", "Our DFT code, r²SCAN single point with density of states (6 atoms, 144 k-points, 1,152-point k-mesh for the density of states, spin-polarised): 32 s on 4 vCPUs (Intel Xeon).", "Our DFT code, r²SCAN+SOC single point with density of states (6 atoms, 144 k-points, 1,152-point k-mesh for the density of states): 19 s on 16 vCPUs (AMD EPYC).", "Together these used 52 vCPU-minutes."]}}